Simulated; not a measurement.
{"material": "amorphous Hf₀.₆Zr₀.₄O₂ on 4H-SiC", "family": "amorphous insulators on GaN and silicon carbide", "design": {"channel": "4H-SiC", "host": "Hf", "guest": "Zr", "share": 0.4, "nitrogen": 0}, "what": "one cell of amorphous Hf₀.₆Zr₀.₄O₂", "formula": "Hf20Zr13O66", "method": "Quenched from the melt with the learned potential PET-MAD, which also gave the vibrations, and relaxed with its cell in r²SCAN (our DFT code). The gap with vibrations is from one snapshot, so its difference from the gap at rest is noisy. A gap is at Γ. It passes over one filled level for every 20 anions, and up to as many empty ones that are spread over fewer than ten atoms. The optical permittivity is from r²SCAN in VASP.", "check_against_measurements": {"summary": "Barriers for holes were compared with 18 photoemission values from three groups, mostly of simple oxides on GaN. A change of insulator within one group's values was 0.63 eV off, against 1.03 eV for predicting no change, but among the metal oxides alone it was hardly better than predicting no change. Barriers for electrons failed the same check (1.6 eV off, no better than no change), and oxynitrides, the interface's own dipole and the other properties are unchecked.", "properties": {"barrier for holes": {"bar": "missed, with an error in a change of 0.63 eV, where 0.5 was allowed and predicting no change gives 1.03", "least_change_taken_as_resolved": "0.65 eV"}}, "failed": {"barrier for electrons": "an error in a change of 1.63 eV, against a bar of 0.50 and 1.60 for predicting no change"}}, "known_limit": "Against 12 measured cases on GaN and SiC, ten of this method's conduction edges were within about 0.8 eV, as often high as low. MgO's was about 3 eV too low, and that of an oxide of Al and Ti 1.5 eV too high. So a change in the barrier for electrons between insulators was no better than predicting none.", "caveats": ["By our own rule, a cell is partly crystallised if its cations' strongest Bragg peak is over half a perfect crystal's. Glassy ones have 0.15 to 0.4 of it, and some lie between.", "The hybrid's gaps of these glasses can miss those of real films by about 2 eV either way. Silica's is 9.9 eV against a measured 8.9 (Afanas'ev and Stesmans, 2000), and MgO's barriers on GaN are 2.3 eV for holes and 0.1 for electrons, against a measured 1.2 and 2.8 (Supardan and colleagues, 2019)."], "quench_ps": 13.8, "partly_crystallised": false, "density_g_cm3": 7.542, "optical_permittivity_zz": 4.29, "gap_ev": {"r2scan": 4.211, "hse06": 5.3, "dielectric_dependent_pbe0": 5.907, "dielectric_dependent_pbe0_with_vibrations": 5.686}, "cations": {"Hf": {"anions_around": 6.4, "median_bond_angstrom": 2.116}, "Zr": {"anions_around": 6.462, "median_bond_angstrom": 2.122}}, "largest_force_left_ev_angstrom": 0.04, "structure_from_learned_potential": {"lattice_angstrom": [[10.858, 0.0, 0.0], [0.0, 10.858, 0.0], [0.0, 0.0, 10.858]], "sites_fractional": [["O", 0.7539, 0.1477, 0.2942], ["O", 0.3136, 0.6807, 0.2036], ["O", 0.6067, 0.5074, 0.3438], ["Hf", 0.607, 0.2811, 0.3478], ["Hf", 0.4504, 0.8236, 0.1876], ["O", 0.5128, 0.3347, 0.9202], ["Zr", 0.6744, 0.4943, 0.5369], ["Hf", 0.8169, 0.182, 0.8571], ["O", 0.2259, 0.994, 0.5813], ["O", 0.6048, 0.9547, 0.1692], ["Zr", 0.3591, 0.2723, 0.0213], ["O", 0.8062, 0.6513, 0.1418], ["O", 0.9517, 0.0482, 0.4839], ["Hf", 0.6468, 0.9879, 0.3536], ["O", 0.2252, 0.7494, 0.9778], ["O", 0.2222, 0.1369, 0.3758], ["O", 0.6738, 0.4531, 0.725], ["Zr", 0.162, 0.8174, 0.6222], ["O", 0.1925, 0.369, 0.5534], ["O", 0.2292, 0.2355, 0.1551], ["Hf", 0.6004, 0.0173, 0.6626], ["Hf", 0.0794, 0.7898, 0.0848], ["O", 0.0044, 0.0801, 0.2326], ["O", 0.4582, 0.9684, 0.8128], ["O", 0.704, 0.0867, 0.5276], ["O", 0.035, 0.4526, 0.7284], ["O", 0.3541, 0.4004, 0.7181], ["O", 0.334, 0.3882, 0.3436], ["Hf", 0.5834, 0.0145, 0.9863], ["O", 0.8554, 0.5656, 0.3676], ["Zr", 0.159, 0.3123, 0.3336], ["O", 0.4298, 0.1156, 0.6078], ["Hf", 0.8526, 0.4879, 0.7828], ["O", 0.0199, 0.7051, 0.247], ["Hf", 0.1798, 0.3325, 0.7537], ["Hf", 0.8613, 0.201, 0.5227], ["Zr", 0.5026, 0.4824, 0.8034], ["O", 0.1607, 0.6296, 0.5451], ["O", 0.8909, 0.0209, 0.7952], ["Hf", 0.4397, 0.5217, 0.2505], ["O", 0.2007, 0.4053, 0.9213], ["O", 0.1078, 0.5124, 0.3438], ["Zr", 0.366, 0.445, 0.5306], ["Zr", 0.4735, 0.7377, 0.5212], ["Hf", 0.3557, 0.0212, 0.4479], ["Zr", 0.0574, 0.0217, 0.8865], ["O", 0.6514, 0.1055, 0.823], ["O", 0.3791, 0.6034, 0.4167], ["O", 0.6973, 0.8671, 0.6934], ["O", 0.357, 0.9691, 0.2532], ["O", 0.9584, 0.1552, 0.9872], ["O", 0.0172, 0.3398, 0.2047], ["O", 0.7493, 0.3369, 0.4556], ["O", 0.3537, 0.7671, 0.6751], ["O", 0.5378, 0.3447, 0.183], ["O", 0.1641, 0.9817, 0.0336], ["Zr", 0.6865, 0.6988, 0.0133], ["Hf", 0.9507, 0.5241, 0.2129], ["O", 0.9675, 0.8601, 0.9618], ["O", 0.1336, 0.8831, 0.2485], ["Zr", 0.6627, 0.3684, 0.0398], ["O", 0.7975, 0.3845, 0.1696], ["O", 0.4417, 0.1111, 0.0441], ["O", 0.3549, 0.4591, 0.0978], ["O", 0.7189, 0.1768, 0.0362], ["O", 0.3061, 0.2085, 0.8571], ["O", 0.1175, 0.1539, 0.7553], ["O", 0.0652, 0.59, 0.0592], ["O", 0.9962, 0.3172, 0.4533], ["O", 0.5228, 0.3526, 0.5045], ["O", 0.566, 0.6588, 0.1655], ["O", 0.7164, 0.8696, 0.946], ["O", 0.8568, 0.2621, 0.695], ["O", 0.5541, 0.8029, 0.3391], ["O", 0.7957, 0.862, 0.3363], ["O", 0.4864, 0.83, 0.0034], ["O", 0.0637, 0.8175, 0.4622], ["Hf", 0.8853, 0.2086, 0.1596], ["Hf", 0.2015, 0.0557, 0.1963], ["O", 0.2113, 0.9166, 0.8034], ["O", 0.6615, 0.6792, 0.4994], ["O", 0.4956, 0.5669, 0.6212], ["O", 0.8558, 0.5319, 0.6014], ["Hf", 0.9694, 0.93, 0.3544], ["O", 0.5119, 0.1232, 0.3635], ["Hf", 0.2404, 0.5605, 0.0024], ["Hf", 0.8444, 0.8355, 0.7981], ["Zr", 0.0255, 0.4924, 0.5292], ["Hf", 0.7107, 0.6758, 0.3147], ["O", 0.5211, 0.9255, 0.5145], ["O", 0.311, 0.8251, 0.4408], ["O", 0.8168, 0.6535, 0.8606], ["O", 0.386, 0.6122, 0.879], ["Hf", 0.181, 0.702, 0.359], ["O", 0.6216, 0.5365, 0.9544], ["O", 0.005, 0.801, 0.7124], ["Zr", 0.3613, 0.803, 0.8587], ["Zr", 0.3086, 0.0695, 0.7367], ["O", 0.8175, 0.3653, 0.9171]]}, "structure_after_r2scan": {"lattice_angstrom": [[10.722, -0.066, 0.183], [-0.066, 10.715, 0.05], [0.183, 0.05, 11.141]], "sites_fractional": [["O", 0.7474, 0.1495, 0.2824], ["O", 0.3131, 0.6784, 0.2091], ["O", 0.6036, 0.5016, 0.342], ["Hf", 0.6104, 0.2862, 0.3459], ["Hf", 0.4524, 0.8224, 0.1837], ["O", 0.5113, 0.333, 0.9217], ["Zr", 0.685, 0.4967, 0.5278], ["Hf", 0.8169, 0.1829, 0.8539], ["O", 0.2216, 0.9982, 0.5848], ["O", 0.6052, 0.954, 0.1635], ["Zr", 0.3541, 0.2724, 0.0194], ["O", 0.8091, 0.6586, 0.1382], ["O", 0.9488, 0.0469, 0.4796], ["Hf", 0.6429, 0.9895, 0.3466], ["O", 0.2273, 0.7529, 0.9866], ["O", 0.219, 0.1295, 0.3714], ["O", 0.6741, 0.4606, 0.7168], ["Zr", 0.1619, 0.8169, 0.6199], ["O", 0.1974, 0.3678, 0.5727], ["O", 0.2271, 0.2373, 0.159], ["Hf", 0.6005, 0.019, 0.6581], ["Hf", 0.075, 0.7918, 0.0887], ["O", 0.0041, 0.078, 0.2294], ["O", 0.4556, 0.9705, 0.8084], ["O", 0.7026, 0.0903, 0.5211], ["O", 0.0362, 0.4544, 0.7376], ["O", 0.3632, 0.3886, 0.722], ["O", 0.3366, 0.3818, 0.3521], ["Hf", 0.5811, 0.0179, 0.9846], ["O", 0.8382, 0.5635, 0.3618], ["Zr", 0.1591, 0.3076, 0.3301], ["O", 0.4303, 0.1169, 0.6058], ["Hf", 0.8503, 0.4934, 0.7769], ["O", 0.0155, 0.7069, 0.2533], ["Hf", 0.181, 0.3344, 0.7639], ["Hf", 0.8629, 0.2014, 0.5246], ["Zr", 0.5038, 0.4824, 0.8018], ["O", 0.165, 0.6294, 0.5453], ["O", 0.8998, 0.0228, 0.799], ["Hf", 0.4377, 0.5178, 0.2532], ["O", 0.2077, 0.4073, 0.9274], ["O", 0.1066, 0.5124, 0.3498], ["Zr", 0.3735, 0.44, 0.5355], ["Zr", 0.4698, 0.7365, 0.5198], ["Hf", 0.354, 0.0219, 0.4501], ["Zr", 0.0603, 0.0252, 0.8963], ["O", 0.6518, 0.1055, 0.8172], ["O", 0.3815, 0.6006, 0.4177], ["O", 0.7006, 0.8698, 0.6908], ["O", 0.3636, 0.9647, 0.2607], ["O", 0.9573, 0.1621, 0.9864], ["O", 0.0142, 0.3391, 0.2134], ["O", 0.7588, 0.3358, 0.4458], ["O", 0.3518, 0.7703, 0.6764], ["O", 0.5396, 0.3458, 0.1827], ["O", 0.1608, 0.9805, 0.0403], ["Zr", 0.6893, 0.7008, 0.0118], ["Hf", 0.9465, 0.5238, 0.218], ["O", 0.97, 0.8587, 0.9606], ["O", 0.1384, 0.882, 0.2497], ["Zr", 0.6615, 0.3687, 0.0374], ["O", 0.8016, 0.3875, 0.1563], ["O", 0.426, 0.1019, 0.0488], ["O", 0.3525, 0.4576, 0.1043], ["O", 0.7115, 0.1748, 0.0286], ["O", 0.2955, 0.1977, 0.868], ["O", 0.1156, 0.1579, 0.7545], ["O", 0.0665, 0.5899, 0.0695], ["O", 0.0082, 0.3112, 0.4579], ["O", 0.532, 0.3501, 0.5081], ["O", 0.5667, 0.6583, 0.1651], ["O", 0.7149, 0.8747, 0.9421], ["O", 0.8537, 0.2617, 0.6916], ["O", 0.5491, 0.804, 0.3354], ["O", 0.7934, 0.8651, 0.3317], ["O", 0.4831, 0.8305, 0.0014], ["O", 0.0617, 0.8168, 0.4637], ["Hf", 0.8887, 0.2072, 0.1571], ["Hf", 0.2164, 0.052, 0.1942], ["O", 0.2065, 0.9171, 0.8055], ["O", 0.6593, 0.6808, 0.4908], ["O", 0.4925, 0.5679, 0.6214], ["O", 0.8658, 0.5286, 0.5958], ["Hf", 0.9709, 0.928, 0.3542], ["O", 0.5093, 0.1265, 0.3645], ["Hf", 0.2439, 0.5627, 0.0106], ["Hf", 0.8445, 0.84, 0.7945], ["Zr", 0.0419, 0.4837, 0.5398], ["Hf", 0.7069, 0.6813, 0.3074], ["O", 0.5225, 0.9252, 0.513], ["O", 0.3068, 0.8259, 0.4482], ["O", 0.8155, 0.6572, 0.8591], ["O", 0.3845, 0.6125, 0.877], ["Hf", 0.1787, 0.7023, 0.3605], ["O", 0.6197, 0.5383, 0.9531], ["O", 0.0023, 0.7909, 0.7094], ["Zr", 0.3588, 0.8059, 0.8571], ["Zr", 0.3054, 0.072, 0.734], ["O", 0.8127, 0.3679, 0.907]]}, "run_times": ["r²SCAN and HSE06 on the channel's crystal in our DFT code (8 atoms): 8 s on 16 vCPUs (Intel Xeon).", "melt, quench and vibrations of the glass with PET-MAD, 6 runs (99 atoms): 1,323 to 3,395 s each on 4 vCPUs (AMD EPYC, Intel Xeon).", "r²SCAN relaxation of the glass in our DFT code, 6 runs (99 atoms): 97 to 280 s each on 16 vCPUs (AMD EPYC, Intel Xeon).", "levels of the glass in our DFT code, once with HSE06 and twice with dielectric-dependent PBE0, 6 runs (99 atoms): 339 to 911 s each on 16 vCPUs (AMD EPYC, Intel Xeon).", "melt and quench of the insulator on the channel with PET-MAD, 10 runs (270 atoms): 706 to 2,338 s each on 16 vCPUs (AMD EPYC, Intel Xeon).", "r²SCAN relaxation of the stack in our DFT code, 10 runs (366 atoms): 215 to 580 s each on 16 vCPUs (AMD EPYC, Intel Xeon)."]}